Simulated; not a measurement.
{"series": "Ir(C2H4)(acac)* → Ir(acac)* + C2H4* (acac is acetylacetonate, C5H7O2), on the clean faces of conductors", "what_changes": "the face", "about": "These values are gathered from the members' own records, and the series may have further members that aren't given here. A pair of members is compared in the methods that have both. The methods disagree on it if two put it in opposite orders, each by more than any stated margin, and it's otherwise too close to tell if one is within that margin. Signs are counted likewise. A percentage is null where the mean size is within the margin. Agreement between methods doesn't show that they're right.", "quantities": [{"quantity": "the reaction's energy, in eV", "methods_and_checks": ["Plane-wave PAW DFT. rev-vdW-DF2 made the structures and vibrations, from starts that learned potentials proposed, and r²SCAN+rVV10, optB88-vdW and RPBE are single points on those structures. optB88-vdW is close kin to rev-vdW-DF2, so their agreement shows little, and RPBE has no dispersion, so it binds large fragments too weakly. A star marks what is adsorbed. Each fragment is alone in its cell on a clean face, where a film that grows is crowded and rough. Energies are electronic, with no zero-point energy unless they say so. Against 9 binding energies of H, O and small molecules on Ru, Rh and Ir, derived from measurements, the mean absolute error was 0.33 eV (29% of the mean size) in rev-vdW-DF2, 0.49 (43%) in r²SCAN+rVV10, 0.33 (29%) in optB88-vdW and 0.29 (25%) in RPBE. In rev-vdW-DF2, all of them were too strong. RPBE's error is mostly that of NH₃ and two alkanes, which it binds too weakly or not at all. In rev-vdW-DF2, 7 differences between them of over 0.2 eV (0.61 on average) were 25% off, and 100% had the right sign. So rev-vdW-DF2 missed our pass mark (0.2 eV and 25%, with differences under 50% off and 85% right in sign). Trends between faces are barely tested. No measured case had a halogen, a precursor or a large ligand, or was on Mo or a compound. In all 26 whole reactions that were checked against tabulated enthalpies (of metal halides, carbonyls and RuO₄), all four methods put the way from the gaseous precursor to the film too far uphill, by a mean 1.6 to 1.9 eV a molecule (47% to 57% of the mean size). Their spread doesn't show this error, and how it's shared among the steps is unknown."], "members": [{"member": "Ir(100)", "rev-vdW-DF2": 0.0, "r²SCAN+rVV10": 0.01, "optB88-vdW": -0.01, "RPBE": 0.18}, {"member": "Ir(111)", "rev-vdW-DF2": 0.15, "r²SCAN+rVV10": 0.2, "optB88-vdW": 0.14, "RPBE": 0.1}, {"member": "Ir(211)", "rev-vdW-DF2": -0.4, "r²SCAN+rVV10": -0.42, "optB88-vdW": -0.34, "RPBE": -0.5}], "agreement": {"margin": 0.05, "all methods but RPBE": {"on_each_member's_sign": {"agree": 2, "disagree": 0, "too_close_to_tell": 1}, "on_each_pair's_order": {"agree": 3, "disagree": 0}}, "all methods": {"on_each_member's_sign": {"agree": 2, "disagree": 0, "too_close_to_tell": 1}, "on_each_pair's_order": {"agree": 2, "disagree": 1}}, "r²SCAN+rVV10 against rev-vdW-DF2": {"on_each_member's_sign": {"agree": 2, "disagree": 0, "too_close_to_tell": 1}, "on_each_pair's_order": {"agree": 3, "disagree": 0}, "mean_difference": 0.0133, "mean_absolute_difference_as_percent_of_the_mean_size": 14.5, "mean_absolute_difference_in_changes_between_members_as_percent_of_their_mean_size": 12.7}, "optB88-vdW against rev-vdW-DF2": {"on_each_member's_sign": {"agree": 2, "disagree": 0, "too_close_to_tell": 1}, "on_each_pair's_order": {"agree": 3, "disagree": 0}, "mean_difference": 0.0133, "mean_absolute_difference_as_percent_of_the_mean_size": 14.5, "mean_absolute_difference_in_changes_between_members_as_percent_of_their_mean_size": 12.7}, "RPBE against rev-vdW-DF2": {"on_each_member's_sign": {"agree": 2, "disagree": 0, "too_close_to_tell": 1}, "on_each_pair's_order": {"agree": 2, "disagree": 1}, "mean_difference": 0.01, "mean_absolute_difference_as_percent_of_the_mean_size": 60.0, "mean_absolute_difference_in_changes_between_members_as_percent_of_their_mean_size": 50.9}}}, {"quantity": "the barrier, as the rise from the reactants to the highest of them, the top and the products, in eV", "methods_and_checks": ["Plane-wave PAW DFT. rev-vdW-DF2 made the structures and vibrations, from starts that learned potentials proposed, and r²SCAN+rVV10, optB88-vdW and RPBE are single points on those structures. optB88-vdW is close kin to rev-vdW-DF2, so their agreement shows little, and RPBE has no dispersion, so it binds large fragments too weakly. A star marks what is adsorbed. Each fragment is alone in its cell on a clean face, where a film that grows is crowded and rough. Energies are electronic, with no zero-point energy unless they say so. Against 15 barriers of small molecules on Ru, Rh, Ir and NiAl, derived from measurements (three are those of functionals that match molecular beams, one of them RPBE), the mean absolute error was 0.41 eV (46% of the mean size) in rev-vdW-DF2, 0.50 (55%) in r²SCAN+rVV10, 0.35 (39%) in optB88-vdW and 0.16 (18%) in RPBE. On average rev-vdW-DF2 put the 7 from the gas 0.56 eV (77%) too low, the 5 splittings on the surface 0.29 eV (31%) too low and the 3 recombinations 0.28 eV (22%) too high. In rev-vdW-DF2, 29 differences between them of over 0.2 eV (0.87 on average) were 58% off, and 86% had the right sign. So rev-vdW-DF2 missed our pass mark (0.2 eV and 25%, with differences under 50% off and 85% right in sign). RPBE met it. Trends between faces are barely tested. No measured case had a halogen, a precursor or a large ligand, or was on Mo or a silicide. In all 26 whole reactions that were checked against tabulated enthalpies (of metal halides, carbonyls and RuO₄), all four methods put the way from the gaseous precursor to the film too far uphill, by a mean 1.6 to 1.9 eV a molecule (47% to 57% of the mean size). Their spread doesn't show this error, and how it's shared among the steps is unknown."], "members": [{"member": "Ir(100)", "r²SCAN+rVV10": 1.32, "optB88-vdW": 1.32, "RPBE": 1.46}, {"member": "Ir(111)", "rev-vdW-DF2": 0.82, "r²SCAN+rVV10": 0.9, "optB88-vdW": 0.79, "RPBE": 0.93}, {"member": "Ir(211)", "rev-vdW-DF2": 0.28, "r²SCAN+rVV10": 0.25, "optB88-vdW": 0.36, "RPBE": 0.37}]}]}